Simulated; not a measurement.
{"title": "Diffusion of Ti through Ag, by vacancies", "series": ["Guests in Ag, on the host's site", "Ti in elemental metals, on the host's site"], "method": "Plane-wave PAW DFT in our DFT code, in a neutral periodic cell of the ideal crystal, of fixed size, at 0 K, with no zero-point energy or spin–orbit coupling. The learned potential PET-MAD-S 1.6 proposed starting structures, and gives none of the values. r²SCAN relaxed them with quicker settings: a 2×2×2 k-mesh, a smearing of 0.2 eV, coarser grids, larger cores for a host's late metals, and plane waves that fade out around 390 eV. r²SCAN's energies are single points at those structures, on a 6×6×6 mesh (interpolated from a coarser one) with that cutoff at 450 eV and a search for lower electronic and magnetic states, and are extrapolated from a smearing of 0.1 eV to none. PBEsol, RPBE and optB86b-vdW gave single points on the coarse mesh, with spin only where r²SCAN has moments and with those structures stretched to each one's own lattice, and take r²SCAN's correction for the mesh.", "search": "The potential found 3 forms and tried 23 paths between them. r²SCAN then made 4 relaxations, screened the saddles that could matter by single points, and made 3 climbing-image elastic bands, from bent starts. No saddle's vibrations were calculated. The search allows one vacancy, within 5.3 Å of the guest, and at most one host atom on a wrong site, so it leaves out clusters of vacancies. This is diffusion through the perfect lattice, while in a real film grain boundaries are often much faster.", "definitions": "The migration barrier is the highest saddle of the lowest path found on which the guest can travel without end, over the defect's lowest form. The pair has to travel as a whole, so the vacancy must also get round the guest, or leave it and come back. A binding energy is positive where the two attract. The activation energies are the highest saddle over the lone guest on its site, with and without the cost of making the vacancy, and hold at low temperature while few guests are paired. But where a vacancy costs less than the binding energy, most guests on these sites are paired in equilibrium, so the one with equilibrium vacancies counts from the pair, and equals the migration barrier. Clusters aren't allowed for. A guest that prefers another sort of site has to pay that difference too. A removed host atom joins the host. A relaxation volume is by how much the defect would swell a free crystal, and directions are on the conventional cell's three axes.", "known_errors": "Against measurements, the main method's activation energies were 7% off on average (0.23 eV, and at worst 32% too low, for Pt in Pt) for self-diffusion in 9 metals, and 6% off on average (0.22 eV, and at worst 17% too high, for Al in Zr) for 14 solutes in Ni, W, Ti and Zr. Differences between guests in one host were off by 0.28 eV, which is 74% of their mean size, and 10 of the 11 over 0.3 eV had the right sign. That misses our mark for the differences. The barrier wasn't checked apart from the other terms. In tests, a final mesh 1.6 times as dense moved 9 barriers by 0.01 eV on average (0.4% of their size, and 0.03 eV at most), and 21 vacancies' formation energies by 0.03 eV on average (1.4% of their size, and 0.13 eV at most). Cells of twice the size moved 14 barriers by 0.09 eV on average (3.0% of their size, and 0.39 eV at most), and 12 vacancies' formation energies by 0.07 eV on average (2.3% of their size, and 0.29 eV at most). VASP in our DFT code's place moved 7 barriers by 0.01 eV on average (0.3% of their size, and 0.02 eV at most), and 4 vacancies' formation energies by 0.01 eV on average (0.3% of their size, and 0.02 eV at most). The search can miss a lower path or form. Of 53 routes that a test searched again, twice as hard and with other potentials, 4 ended with a saddle or a resting form over 0.1 eV lower, and 2 with one that much higher, by up to 23% of the barrier. Binding energies are less sure in proportion. The denser mesh moved 7 of them by 0.03 eV on average (9% of their size, and 0.06 eV at most), and the larger cells moved 10 by 0.04 eV (10%, and 0.14 eV at most).", "host": {"name": "Ag", "structure": "face-centred cubic", "space_group": "Fm-3m (225)", "r²SCAN lattice constants, Å": [4.105, 4.105, 4.105], "r²SCAN bulk modulus, GPa": 104, "supercell": "108 sites, at least 12.31 Å from their images"}, "values": {"migration barrier, eV": {"r²SCAN": 0.72, "PBEsol": 0.97, "RPBE": 0.78, "optB86b-vdW": 0.89}, "vacancy's formation energy, eV": {"r²SCAN": 0.84, "PBEsol": 0.99, "RPBE": 0.64, "optB86b-vdW": 0.95}, "activation energy with equilibrium vacancies, eV": {"r²SCAN": 1.55, "PBEsol": 1.99, "RPBE": 1.4, "optB86b-vdW": 1.83}, "binding energy of the lowest pair, eV": {"r²SCAN": 0.01, "PBEsol": -0.03, "RPBE": 0.01, "optB86b-vdW": 0.0}, "activation energy at a fixed concentration of vacancies, eV": {"r²SCAN": 0.71, "PBEsol": 1.0, "RPBE": 0.77, "optB86b-vdW": 0.89}, "r²SCAN binding energy of a pair 5.03 Å apart, eV": 0.01, "the path's highest hop that moves the guest": {"in which": "the guest moves 2.75 Å", "its top over the lowest pair, eV": {"r²SCAN": 0.72, "PBEsol": 0.97, "RPBE": 0.78, "optB86b-vdW": 0.89}}, "directions": "That barrier is for travel in all three dimensions.", "agreement": "r²SCAN, PBEsol, RPBE and optB86b-vdW put the migration barrier from 0.72 to 0.97 eV, a spread of 35% of r²SCAN's value."}, "rates": {"about": "Each is log₁₀ of a rate in s⁻¹, as ν exp(−E/kT) with that functional's energy. ν is 2.9 THz, the frequency in a sine-shaped well of the limiting hop's r²SCAN height, length and mass. That leaves out the entropy and the number of equivalent hops, which can add two or more decades, and an error of 0.1 eV is 0.75 decades at 400 °C.", "one pair's passages over the highest saddle": {"100 °C": {"r²SCAN": 2.7, "PBEsol": -0.6, "RPBE": 1.9, "optB86b-vdW": 0.5}, "400 °C": {"r²SCAN": 7.1, "PBEsol": 5.2, "RPBE": 6.6, "optB86b-vdW": 5.8}, "800 °C": {"r²SCAN": 9.1, "PBEsol": 7.9, "RPBE": 8.8, "optB86b-vdW": 8.3}}, "one guest atom's, with equilibrium vacancies": {"100 °C": {"r²SCAN": -8.5, "PBEsol": -14.4, "RPBE": -6.5, "optB86b-vdW": -12.3}, "400 °C": {"r²SCAN": 0.8, "PBEsol": -2.4, "RPBE": 1.9, "optB86b-vdW": -1.3}, "800 °C": {"r²SCAN": 5.2, "PBEsol": 3.1, "RPBE": 5.9, "optB86b-vdW": 3.8}}}, "the lowest form, in r²SCAN": {"form": "The guest is on a site of Ag, 0.02 Å from its centre. Empty site: Ag (5.0 Å from the guest).", "guest's nearest atoms' distances, Å": {"Ag": [2.88, 2.89, 2.89, 2.89, 2.89, 2.9, 2.9, 2.9, 2.9, 2.9, 2.91, 2.91]}, "guest's Bader charge, e": 1.33, "guest's Bader volume, Å³": 11.8, "guest's moment, μB": 1.41, "relaxation volume, Å³": -5.1, "guest's moment in the other methods, μB": {"PBEsol": 0.0, "RPBE": 1.18, "optB86b-vdW": 0.66}, "atoms around the guest (x y z from it, Å)": "Ag -2.03 -0.01 -2.04; Ag 0.00 -2.04 2.05; Ag -2.04 2.05 0.01; Ag 2.05 -2.04 0.00; Ag 0.01 2.05 -2.04; Ag -2.04 0.01 2.06; Ag 2.06 0.01 -2.04; Ag 2.05 0.01 2.05; Ag -2.04 -2.07 -0.01; Ag -0.01 -2.07 -2.04; Ag 0.01 2.06 2.05; Ag 2.05 2.06 0.01"}, "the highest saddle, in r²SCAN": {"on a hop in which": "the guest moves 2.75 Å", "guest's nearest atoms' distances, Å": {"Ag": [2.68, 2.69, 2.69, 2.7, 3.12, 3.12, 3.13, 3.13]}, "guest's Bader charge, e": 1.28, "guest's Bader volume, Å³": 14.7, "guest's moment, μB": 1.57, "relaxation volume, Å³": -2.7, "atoms around the guest (x y z from it, Å)": "Ag -1.06 1.06 -2.22; Ag 1.07 -1.07 -2.22; Ag -1.06 1.06 2.24; Ag 1.06 -1.06 2.24; Ag -0.97 2.96 0.01; Ag -2.96 0.97 0.01; Ag 0.98 -2.97 0.01; Ag 2.97 -0.98 0.01"}, "path": {"about": "Energies here are r²SCAN's with the quicker settings, over form A, which is the lowest with the final ones. These hops can be repeated without end, and each round advances the guest by 1.45 Å along [1 0 -1] on average.", "forms": {"A": {"energy, eV": 0.0, "form": "The guest is on a site of Ag, 0.02 Å from its centre. Empty site: Ag (5.0 Å from the guest)."}, "B": {"energy, eV": 0.02, "form": "The guest is on a site of Ag, 0.0 Å from its centre. Empty site: Ag (4.1 Å from the guest)."}, "C": {"energy, eV": 0.1, "form": "The guest is on a site of Ag, 0.08 Å from its centre. Empty site: Ag (2.8 Å from the guest)."}}, "hops": [{"from": "A", "to": "B", "in which": "an atom of Ag moves 2.83 Å", "top, eV": 0.6}, {"from": "B", "to": "C", "in which": "an atom of Ag moves 2.8 Å", "top, eV": 0.62}, {"from": "C", "to": "C", "in which": "the guest moves 2.75 Å", "top, eV": 0.73}, {"from": "C", "to": "B", "in which": "an atom of Ag moves 2.8 Å", "top, eV": 0.62}, {"from": "B", "to": "A", "in which": "an atom of Ag moves 2.83 Å", "top, eV": 0.6}]}, "run_times": ["r²SCAN relaxation of the perfect supercell, in our DFT code (108 atoms): 87 s on 16 vCPUs (AMD EPYC).", "r²SCAN single points at the full cutoff, on the fine mesh with a search for lower electronic states, and on the coarse mesh, in our DFT code, 8 runs (107 to 108 atoms): 39 to 152 s each on one H100.", "single points in PBEsol, RPBE, optB86b-vdW, in our DFT code, 4 runs (107 to 108 atoms): 11 to 144 s each on one H100.", "relaxations of a reference crystal or molecule in each functional, in our DFT code, 4 runs (1 to 2 atoms): 7 to 16 s each on 8 vCPUs (AMD EPYC, Intel Xeon).", "a search for forms and paths with the learned potential PET-MAD-S 1.6, which only proposes structures (107 atoms): 411 s on 8 vCPUs (Intel Xeon).", "a stretch of the search for the lowest path, which is many r²SCAN relaxations and elastic bands, in our DFT code (107 atoms): 346 s on one H100.", "a search for single sites' forms with the learned potential PET-MAD-S 1.6, which only proposes structures, 2 runs (107 to 108 atoms): 63 to 145 s each on 4 vCPUs (AMD EPYC, Intel Xeon).", "r²SCAN relaxations of one site, in our DFT code, 2 runs (107 to 108 atoms): 76 to 577 s each on 8 vCPUs (AMD EPYC, AMD EPYC 9755)."]}